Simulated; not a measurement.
{"material": "amorphous Si₀.₇Hf₀.₃O₂ on SiGe", "family": "amorphous insulators on silicon, germanium and other cubic channels", "design": {"channel": "SiGe", "host": "Si", "guest": "Hf", "share": 0.3, "nitrogen": 0}, "what": "one cell of amorphous Si₀.₇Hf₀.₃O₂", "formula": "Hf11O74Si26", "method": "Quenched from the melt with the learned potential PET-MAD, which also gave the vibrations, and relaxed with its cell in r²SCAN (our DFT code). The gap with vibrations is from one snapshot, so its difference from the gap at rest is noisy. A gap is at Γ. It passes over one filled level for every 20 anions, and up to as many empty ones that are spread over fewer than ten atoms. The optical permittivity is from r²SCAN in VASP.", "check_against_measurements": {"summary": "This method failed its check, against internal photoemission from one group on 12 channels and photoemission from seven groups on silicon. Between channels, a change in the insulator's conduction edge over the channel's valence edge was 0.68 eV off (root mean square), where 0.5 was allowed and predicting no change gives 0.70. A change of insulator was 0.69 eV off for electrons, against 0.64, and 0.87 for holes, against 0.92. Without silica, both were about twice as far off as predicting no change. Against internal photoemission, the conduction edges of insulators other than silica lay 0.5 eV too low on silicon, on average, and 0.5 eV too high on germanium. Barriers for holes were 0.7 eV too high on average, and Al₂O₃'s and HfO₂'s on silicon 0.9 to 2.3 eV too high. Nine of the alloy channels weren't compared, SiGe among them. The channel's gap, which the barrier for electrons subtracts, is unchecked, as are the density, the permittivity and the bonds.", "properties": {}}, "caveats": ["By our own rule, a cell is partly crystallised if its cations' strongest Bragg peak is over half a perfect crystal's. Glassy ones have 0.15 to 0.4 of it, and some lie between.", "The hybrid's gaps of these glasses can miss those of real films by about 2 eV either way. Silica's is 9.9 eV against a measured 8.9 (Afanas'ev and Stesmans, 2000)."], "quench_ps": 13.8, "partly_crystallised": false, "density_g_cm3": 3.746, "optical_permittivity_zz": 2.486, "gap_ev": {"r2scan": 5.499, "hse06": 6.59, "dielectric_dependent_pbe0": 8.875, "dielectric_dependent_pbe0_with_vibrations": 8.562}, "cations": {"Hf": {"anions_around": 5.545, "median_bond_angstrom": 2.043}, "Si": {"anions_around": 4.0, "median_bond_angstrom": 1.621}}, "largest_force_left_ev_angstrom": 0.022, "structure_from_learned_potential": {"lattice_angstrom": [[11.904, 0.0, 0.0], [0.0, 11.904, 0.0], [0.0, 0.0, 11.904]], "sites_fractional": [["O", 0.7017, 0.6278, 0.9216], ["O", 0.2287, 0.8433, 0.0086], ["O", 0.9426, 0.8025, 0.0608], ["Si", 0.4022, 0.5424, 0.2824], ["O", 0.7147, 0.1574, 0.1875], ["Si", 0.3296, 0.9285, 0.0382], ["Si", 0.4884, 0.2221, 0.0911], ["O", 0.8259, 0.8654, 0.8648], ["O", 0.631, 0.138, 0.3894], ["O", 0.5247, 0.2134, 0.6113], ["O", 0.7304, 0.389, 0.963], ["O", 0.1735, 0.3132, 0.5038], ["O", 0.0089, 0.963, 0.9205], ["O", 0.6395, 0.5621, 0.6515], ["O", 0.1315, 0.5432, 0.4142], ["Si", 0.9094, 0.6659, 0.6031], ["Hf", 0.8876, 0.0825, 0.6307], ["Si", 0.3552, 0.9608, 0.7889], ["O", 0.8436, 0.5526, 0.5603], ["Si", 0.2631, 0.1597, 0.1534], ["O", 0.0289, 0.622, 0.6457], ["Hf", 0.1771, 0.7353, 0.8969], ["Hf", 0.1, 0.0496, 0.7797], ["Si", 0.3028, 0.5796, 0.7162], ["O", 0.1637, 0.8089, 0.4348], ["O", 0.5431, 0.4564, 0.8601], ["O", 0.222, 0.9318, 0.783], ["O", 0.4208, 0.4297, 0.5253], ["Si", 0.4401, 0.7645, 0.205], ["O", 0.4211, 0.8532, 0.1057], ["O", 0.9262, 0.1066, 0.7905], ["O", 0.1478, 0.3661, 0.9551], ["Hf", 0.4928, 0.5767, 0.5321], ["O", 0.8563, 0.003, 0.464], ["O", 0.3835, 0.0749, 0.7157], ["O", 0.8, 0.8088, 0.2205], ["Si", 0.4614, 0.8588, 0.5937], ["O", 0.1779, 0.5864, 0.9639], ["Hf", 0.2665, 0.4399, 0.4522], ["O", 0.3937, 0.6372, 0.1835], ["O", 0.1331, 0.1073, 0.4528], ["Hf", 0.7124, 0.5279, 0.0505], ["O", 0.7278, 0.1494, 0.6053], ["O", 0.2495, 0.6971, 0.7543], ["O", 0.7376, 0.5286, 0.2198], ["Si", 0.4667, 0.5175, 0.9654], ["Si", 0.289, 0.8601, 0.4038], ["Hf", 0.6861, 0.0122, 0.4823], ["Hf", 0.5862, 0.6444, 0.8008], ["O", 0.6604, 0.9001, 0.3675], ["O", 0.2673, 0.4752, 0.7952], ["O", 0.1498, 0.1614, 0.6686], ["Si", 0.6731, 0.8515, 0.2412], ["O", 0.521, 0.9896, 0.566], ["Si", 0.6422, 0.2228, 0.2834], ["Si", 0.658, 0.472, 0.3129], ["O", 0.5532, 0.5108, 0.0694], ["O", 0.7629, 0.9435, 0.6553], ["O", 0.7073, 0.3637, 0.5881], ["O", 0.1433, 0.2082, 0.1158], ["O", 0.5402, 0.2829, 0.982], ["O", 0.3734, 0.8053, 0.316], ["O", 0.5297, 0.0938, 0.0791], ["O", 0.6517, 0.2757, 0.7818], ["Si", 0.7222, 0.4961, 0.5668], ["Hf", 0.9979, 0.9084, 0.45], ["O", 0.2831, 0.0302, 0.1159], ["O", 0.3122, 0.4426, 0.2896], ["O", 0.4368, 0.5969, 0.6948], ["O", 0.9651, 0.2353, 0.9972], ["O", 0.2762, 0.1812, 0.2885], ["Si", 0.651, 0.2534, 0.647], ["O", 0.0168, 0.9706, 0.6171], ["Hf", 0.1305, 0.6587, 0.5191], ["Si", 0.9088, 0.8808, 0.1717], ["O", 0.387, 0.9723, 0.9204], ["O", 0.2534, 0.5624, 0.5889], ["O", 0.0192, 0.7525, 0.8613], ["O", 0.2665, 0.9804, 0.3507], ["O", 0.5278, 0.7526, 0.5507], ["O", 0.3851, 0.6073, 0.4041], ["O", 0.988, 0.8924, 0.2834], ["Si", 0.1011, 0.2431, 0.9904], ["O", 0.9557, 0.7494, 0.4985], ["O", 0.1455, 0.1499, 0.9022], ["Si", 0.2595, 0.1053, 0.3989], ["O", 0.8911, 0.0029, 0.1142], ["Si", 0.4416, 0.1075, 0.5974], ["O", 0.3517, 0.4539, 0.9937], ["O", 0.7287, 0.0899, 0.978], ["O", 0.5755, 0.7562, 0.2265], ["O", 0.6941, 0.3414, 0.3277], ["O", 0.3555, 0.1286, 0.4946], ["Si", 0.9454, 0.8416, 0.9291], ["Si", 0.6213, 0.3451, 0.8943], ["Si", 0.2315, 0.4675, 0.9288], ["Si", 0.1036, 0.2062, 0.5494], ["O", 0.529, 0.262, 0.2158], ["Hf", 0.8941, 0.0901, 0.9678], ["O", 0.3552, 0.2339, 0.0872], ["O", 0.6578, 0.5259, 0.4457], ["O", 0.343, 0.8696, 0.5277], ["O", 0.9684, 0.2098, 0.5574], ["O", 0.4295, 0.8643, 0.7261], ["O", 0.8318, 0.7338, 0.6876], ["Si", 0.6633, 0.0682, 0.0946], ["O", 0.6393, 0.7958, 0.7688], ["O", 0.4571, 0.6421, 0.913], ["Si", 0.7644, 0.8397, 0.7437], ["O", 0.6574, 0.9432, 0.1435], ["O", 0.528, 0.4916, 0.2872]]}, "structure_after_r2scan": {"lattice_angstrom": [[12.269, -0.406, 0.158], [-0.406, 12.083, -0.078], [0.158, -0.078, 11.61]], "sites_fractional": [["O", 0.6995, 0.6431, 0.9165], ["O", 0.2125, 0.835, 0.0165], ["O", 0.9292, 0.7948, 0.0614], ["Si", 0.4128, 0.5395, 0.2789], ["O", 0.7163, 0.1638, 0.1741], ["Si", 0.3182, 0.9187, 0.0404], ["Si", 0.4985, 0.2091, 0.0866], ["O", 0.8288, 0.8623, 0.8645], ["O", 0.6498, 0.1375, 0.3893], ["O", 0.5413, 0.2106, 0.6053], ["O", 0.7332, 0.4133, 0.952], ["O", 0.175, 0.3155, 0.5018], ["O", 0.0107, 0.9529, 0.9167], ["O", 0.6317, 0.5622, 0.6514], ["O", 0.1274, 0.5567, 0.4228], ["Si", 0.8964, 0.6727, 0.6009], ["Hf", 0.8907, 0.0847, 0.6348], ["Si", 0.3509, 0.9619, 0.7839], ["O", 0.8291, 0.5627, 0.5501], ["Si", 0.2745, 0.1504, 0.1525], ["O", 0.0077, 0.6298, 0.6489], ["Hf", 0.1559, 0.7137, 0.9215], ["Hf", 0.1034, 0.0438, 0.7736], ["Si", 0.3016, 0.5963, 0.7251], ["O", 0.1563, 0.8221, 0.4422], ["O", 0.5415, 0.4544, 0.8574], ["O", 0.2223, 0.9399, 0.762], ["O", 0.3977, 0.4565, 0.535], ["Si", 0.424, 0.7575, 0.199], ["O", 0.4073, 0.8438, 0.0975], ["O", 0.9377, 0.1058, 0.7937], ["O", 0.1599, 0.3524, 0.9542], ["Hf", 0.4969, 0.5899, 0.5346], ["O", 0.8588, 0.0014, 0.4652], ["O", 0.3956, 0.078, 0.7204], ["O", 0.7772, 0.8076, 0.2145], ["Si", 0.4628, 0.8596, 0.5889], ["O", 0.1756, 0.5681, 0.984], ["Hf", 0.252, 0.456, 0.4622], ["O", 0.4007, 0.6251, 0.1718], ["O", 0.1501, 0.1028, 0.4515], ["Hf", 0.7141, 0.5461, 0.0463], ["O", 0.7412, 0.1571, 0.6106], ["O", 0.2482, 0.7015, 0.7857], ["O", 0.7274, 0.5379, 0.2203], ["Si", 0.4707, 0.5142, 0.9675], ["Si", 0.2839, 0.8555, 0.4008], ["Hf", 0.6935, 0.0157, 0.4844], ["Hf", 0.5843, 0.6531, 0.802], ["O", 0.658, 0.9047, 0.3703], ["O", 0.2682, 0.4851, 0.798], ["O", 0.156, 0.1634, 0.6684], ["Si", 0.6594, 0.8579, 0.2394], ["O", 0.5202, 0.9915, 0.559], ["Si", 0.6463, 0.2178, 0.2793], ["Si", 0.6468, 0.4672, 0.3061], ["O", 0.5603, 0.5142, 0.0666], ["O", 0.7632, 0.9501, 0.6606], ["O", 0.709, 0.3689, 0.5843], ["O", 0.1619, 0.201, 0.1212], ["O", 0.5554, 0.292, 0.9931], ["O", 0.331, 0.7841, 0.297], ["O", 0.5428, 0.0903, 0.0524], ["O", 0.6551, 0.2816, 0.7831], ["Si", 0.7112, 0.4993, 0.5621], ["Hf", 0.9938, 0.9107, 0.4501], ["O", 0.2807, 0.0191, 0.123], ["O", 0.3072, 0.4562, 0.3013], ["O", 0.4313, 0.6196, 0.6982], ["O", 0.982, 0.2208, 0.0136], ["O", 0.2934, 0.1769, 0.2886], ["Si", 0.6623, 0.2549, 0.6464], ["O", 0.0124, 0.9731, 0.6197], ["Hf", 0.1205, 0.6714, 0.5297], ["Si", 0.8938, 0.8731, 0.1727], ["O", 0.3713, 0.9667, 0.9201], ["O", 0.2434, 0.5897, 0.5984], ["O", 0.009, 0.7378, 0.8667], ["O", 0.2933, 0.9797, 0.3582], ["O", 0.5386, 0.7629, 0.5553], ["O", 0.4278, 0.623, 0.3897], ["O", 0.9729, 0.8812, 0.2831], ["Si", 0.1138, 0.231, 0.997], ["O", 0.9509, 0.755, 0.4983], ["O", 0.149, 0.1377, 0.9056], ["Si", 0.2765, 0.1032, 0.4019], ["O", 0.8878, 0.9939, 0.1175], ["Si", 0.4521, 0.1076, 0.5971], ["O", 0.3545, 0.4503, 0.996], ["O", 0.7453, 0.0808, 0.9681], ["O", 0.5531, 0.7715, 0.2299], ["O", 0.688, 0.3432, 0.3173], ["O", 0.3659, 0.1336, 0.5004], ["Si", 0.9416, 0.8334, 0.9264], ["Si", 0.6244, 0.3568, 0.8936], ["Si", 0.2374, 0.4621, 0.9352], ["Si", 0.1137, 0.2016, 0.5465], ["O", 0.528, 0.2316, 0.2218], ["Hf", 0.9056, 0.0802, 0.9704], ["O", 0.3697, 0.2148, 0.0764], ["O", 0.644, 0.5201, 0.4424], ["O", 0.3506, 0.8453, 0.5175], ["O", 0.9824, 0.1998, 0.5507], ["O", 0.4236, 0.8688, 0.7223], ["O", 0.8159, 0.7396, 0.6813], ["Si", 0.6685, 0.0687, 0.0818], ["O", 0.635, 0.8066, 0.7759], ["O", 0.4635, 0.6376, 0.9199], ["Si", 0.76, 0.8446, 0.7457], ["O", 0.6531, 0.9506, 0.1434], ["O", 0.5201, 0.4675, 0.2756]]}, "run_times": ["r²SCAN and HSE06 on the channel's crystal in our DFT code (8 atoms): 40 s on 16 vCPUs (AMD EPYC).", "melt, quench and vibrations of the glass with PET-MAD, 6 runs (111 atoms): 2,100 to 2,562 s each on 4 vCPUs (AMD EPYC).", "r²SCAN relaxation of the glass in our DFT code, 6 runs (111 atoms): 136 to 384 s each on 16 vCPUs (AMD EPYC, Intel Xeon).", "levels of the glass in our DFT code, once with HSE06 and twice with dielectric-dependent PBE0, 6 runs (111 atoms): 381 to 595 s each on 16 vCPUs (AMD EPYC, Intel Xeon).", "melt and quench of the insulator on the channel with PET-MAD, 10 runs (233 atoms): 739 to 1,615 s each on 16 vCPUs (AMD EPYC, Intel Xeon).", "r²SCAN relaxation of the stack in our DFT code, 10 runs (233 atoms): 182 to 507 s each on 16 vCPUs (AMD EPYC, Intel Xeon)."]}